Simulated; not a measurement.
{"formula": "Ca6Te5", "space_group": "C2/m", "property": "Bader charges", "method": {"name": "r²SCAN+rVV10, with Bader's analysis of the density", "program": "our DFT code", "known_error": "In our tests on over 100 crystals, our DFT code's and VASP's mean charges of an element differed by 0.01 e in the median, and by about 0.3 e at most, in perchlorates, where our DFT code's match a calculation with all the electrons."}, "notes": ["A Bader charge is not an oxidation state: in a salt it's usually smaller, and in an alloy it also counts how the atoms share the space.", "Our own script averages the atoms' charges, and gives any maximum of the density on a bond between two like atoms of a non-metal or metalloid to those atoms.", "The values leave out spin–orbit coupling."], "caution": "The crystal's structure or ground state is in some doubt; see the notes after the results.", "values": {"mean_charges_e": {"Ca": 1.41, "Te": -1.52}, "mean_basin_volumes_Å3": {"Ca": 16.9, "Te": 49.8}, "electrons_outside_the_atoms_per_formula_unit": 0.81}, "structure": {"cell": {"a": 7.691, "b": 13.314, "c": 7.692, "beta": 109.52}, "sites": [["Ca", "4i", 0.2582, 0, 0.7465], ["Ca", "8j", 0.2432, 0.3382, 0.7445], ["Te", "2a", 0, 0, 0], ["Te", "4g", 0, 0.331, 0], ["Te", "4h", 0, 0.1664, 0.5]], "relaxed_in": "r²SCAN+rVV10", "starting_structure": "a calculated one from the Alexandria database"}, "ground_state": {"method": "r²SCAN+rVV10", "program": "our DFT code", "energy_above_hull_meV_per_atom": 68, "magnetic_order": "none"}, "notes_on_the_results": {"notes": ["The density has maxima away from the nuclei, whose 0.81 electrons per formula unit belong to no atom.", "The basins leave out 6% of the cell, where the density is under 0.001 electrons per bohr³ or belongs to no atom.", "The remaining notes are on the crystal's structure and ground state.", "In r²SCAN+rVV10, a gap as narrow as this crystal's is often half the real one, or less."]}, "run_times": {"this_property": ["Our DFT code, r²SCAN+rVV10 single point with Bader charges (11 atoms, 96 k-points): 11 s on 16 vCPUs (AMD EPYC)."]}}